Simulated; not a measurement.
{"formula": "C6H6CuN5", "space_group": "Pmmn", "property": "surface energy and band edges", "of": {"face": "(0 1 1)", "termination": "N (out of C2NH), with 2 C (out of C2NH) at 0.57 Å, 2 N at 1.03 Å, Cu (out of CuH5) at 2.06 Å, N at 2.45 Å, C at 2.95 Å, 5 H (out of CuH5) at 3.31 Å, 2 C at 3.64 Å, N at 3.86 Å, NH (out of C2NH) at 4.74 Å, C at 5.00 Å, C at 5.10 Å, C2H (out of C2NH) at 5.40 Å and 2 N at 5.84 Å beneath it as cut"}, "method": {"name": "r²SCAN+rVV10 on a slab", "program": "dft"}, "notes": ["The cut isn't flat, but goes round some atoms.", "The cut breaks no bond between nearest neighbours.", "The slab is bare and stoichiometric. A learned potential (PET-OMat) chose its cut and starting positions, from which r²SCAN+rVV10 relaxed it.", "The remaining notes are on the crystal's structure and ground state.", "The gap in r²SCAN+rVV10 is typically 20 to 30% too narrow, by our tests."], "caution": "Some of these results are doubtful; see the notes after them.", "values": {"surface_energy_J_per_m2": null, "ionisation_energy_eV": null, "electron_affinity_eV": null}, "structure": {"origin_choice": 2, "cell": {"a": 7.444, "b": 10.168, "c": 5.455}, "sites": [["Cu", "2a", 0.25, 0.25, 0.1265], ["C", "4e", 0.25, 0.0363, 0.526], ["C", "4e", 0.25, 0.5452, 0.7416], ["C", "4f", 0.5994, 0.25, 0.8174], ["N", "2b", 0.25, 0.75, 0.3016], ["N", "4e", 0.25, 0.1029, 0.3545], ["N", "4f", 0.041, 0.25, 0.913], ["H", "4e", 0.25, 0.0177, 0.9043], ["H", "8g", 0.1303, 0.6073, 0.7431]], "relaxed_in": "r²SCAN+rVV10", "starting_structure": "a measured one from the Crystallography Open Database", "slab": {"atoms": 108, "thickness_A": 14.4, "surface_cell": {"a": 7.44, "b": 11.54, "gamma": 90.0}}}, "ground_state": {"method": "r²SCAN+rVV10", "program": "dft", "energy_above_hull_meV_per_atom": 281, "magnetic_order": "none"}, "notes_on_the_results": {"notes": ["More than 3.5 Å below the face, neighbouring atoms move 1.3 Å against each other as the slab relaxes, so it may no longer be a piece of this crystal. So its figures are unreliable, and none is given as a value.", "The remaining notes are on the crystal's structure and ground state.", "Its volume ends 6% smaller than in the measured structure from which it began. The calculation leaves out thermal and zero-point expansion."], "on_the_method": {"known_error": "None applies, since it gives no value."}}, "run_times": {"this_property": ["The learned potential PET-OMat, first guess at the structure, which DFT may not use (36 atoms): 13 s on 4 vCPUs (AMD EPYC).", "The learned potential PET-OMat, screening and relaxations of candidate slabs, 4 runs: from 2.1 min (at most 128 atoms, 1 face) to 9.8 min (at most 128 atoms, 9 faces) on 16 vCPUs (Intel Xeon), summing to 26 min.", "r²SCAN+rVV10 relaxation in a fixed cell, 7 runs (cell with vacuum): from 17 s (72 atoms, 9 k-points, 7 steps) to 2.5 min (108 atoms, 6 k-points, 24 steps) on 16 vCPUs (AMD EPYC), summing to 8.1 min.", "r²SCAN+rVV10 single point, 10 runs (cell with vacuum): from 11 s (72 atoms, 6 k-points) to 55 s (180 atoms, 6 k-points) on 16 vCPUs, summing to 3.4 min.", "r²SCAN+rVV10 single point, 3 runs (36 atoms): from 22 s (36 k-points) to 26 s (30 k-points) on 4 vCPUs (Intel Xeon), summing to 72 s.", "r²SCAN+rVV10 single point with band energies, 3 runs (cell with vacuum): from 31 s (108 atoms, 12 k-points, bands at 22 k-points) to 94 s (180 atoms, 6 k-points, bands at 14 k-points) on 16 vCPUs (AMD EPYC), summing to 2.7 min.", "r²SCAN+rVV10 single point with band energies, 2 runs (36 atoms, bands at 1 k-point): 18 s (16 k-points) and 19 s (18 k-points) on 4 vCPUs (Intel Xeon).", "HSE06 single point, 4 runs: from 10 s (36 atoms, 18 k-points) to 86 s (108 atoms, 4 k-points, cell with vacuum) on 16 vCPUs (AMD EPYC), summing to 3.2 min.", "Together these used 12 vCPU-hours.", "These runs were for 4 cuts of its faces together."]}}